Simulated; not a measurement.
{"formula": "CaYPdGa", "space_group": "F-43m", "property": "Bader charges", "method": {"name": "r²SCAN, with Bader's analysis of the density", "program": "our DFT code", "known_error": "In our tests on over 100 crystals, our DFT code's and VASP's mean charges of an element differed by 0.01 e in the median, and by about 0.3 e at most, in perchlorates, where our DFT code's match a calculation with all the electrons."}, "notes": ["A Bader charge is not an oxidation state: in a salt it's usually smaller, and in an alloy it also counts how the atoms share the space.", "Our own script averages the atoms' charges, and gives any maximum of the density on a bond between two like atoms of a non-metal or metalloid to those atoms.", "Electrons between the atoms, as in an electride, count as an atom's unless the density has a maximum there."], "structure": {"cell": {"a": 7.098}, "sites": [["Ca", "4a", 0, 0, 0], ["Y", "4b", 0.5, 0.5, 0.5], ["Pd", "4c", 0.25, 0.25, 0.25], ["Ga", "4d", 0.75, 0.75, 0.75]], "relaxed_in": "r²SCAN", "starting_structure": "a calculated one from the Alexandria database"}, "values": {"mean_charges_e": {"Ca": 1.32, "Y": 1.59, "Pd": -1.59, "Ga": -1.32}, "mean_basin_volumes_Å3": {"Ca": 13.4, "Y": 16.9, "Pd": 30.2, "Ga": 28.9}}, "ground_state": {"method": "r²SCAN", "program": "our DFT code", "energy_above_hull_meV_per_atom": 111, "magnetic_order": "none"}, "run_times": {"this_property": ["Our DFT code, r²SCAN single point with Bader charges (4 atoms, 13×13×13 k-mesh): 10 s on 4 vCPUs (Intel Xeon)."]}}